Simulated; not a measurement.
{"formula": "AgNiRuF6", "space_group": "P-31c", "property": "effective masses", "method": {"name": "r²SCAN+U without spin–orbit coupling or phonons, as the bare bands' conductivity masses, averaged over each edge's carriers at 300 K", "program": "The DFT code and BoltzTraP2 26.3.1"}, "notes": ["A carrier's mass is the harmonic mean over directions.", "The distance to the next band is the least at one k-point, among the states within 0.1 eV of the edge.", "A density-of-states mass is that of one band with both spins which would hold as many carriers.", "Spin–orbit coupling splits a degenerate valence top, and can make the holes' density-of-states mass lighter.", "The moments are held in their order, which a real crystal may have lost at 300 K. Another order, even of nearly the same energy, can halve or double a heavy mass.", "Values are capped at 50 mₑ. A heavier mass is only rough, and the interpolation's noise can make it far too light.", "These masses can depend strongly on the U, and with the same U two codes differed by a quarter in one of our tests. Real carriers in such a crystal may hop as small polarons, which are left out.", "The remaining notes are on the crystal's structure and ground state.", "r²SCAN+U can choose the wrong magnetic order, or give one to a crystal that really has none."], "caution": "Some of these results are doubtful; see the notes after them.", "structure": {"cell": {"a": 5.315, "c": 10.381}, "sites": [["Ag", "2b", 0, 0, 0], ["Ni", "2c", "1/3", "2/3", 0.25], ["Ru", "2d", "2/3", "1/3", 0.25], ["F", "12i", 0.0012, 0.3558, 0.6485]], "relaxed_in": "r²SCAN+U (U = 2.4 eV on Ni)", "starting_structure": "a calculated one from the Alexandria database"}, "values": {"electron_mass_mₑ": 31, "electron_masses_by_direction_mₑ": {"in the ab plane": 22, "along c": "over 50"}, "electron_density_of_states_mass_mₑ": 10, "effective_density_of_conduction_states_at_300_K_per_cm3": 8.2e+20, "conduction_bottom_at": "Γ", "distance_to_the_next_conduction_band_of_its_spin_eV": 0.0, "distance_to_the_conduction_bottom_of_the_other_spin_eV": 1.38, "hole_mass_mₑ": 11, "hole_masses_by_direction_mₑ": {"in the ab plane": 11, "along c": 11}, "hole_density_of_states_mass_mₑ": 11, "effective_density_of_valence_states_at_300_K_per_cm3": 9e+20, "valence_top_at": "Γ", "distance_to_the_next_valence_band_of_its_spin_eV": 0.0, "distance_to_the_valence_top_of_the_other_spin_eV": 0.3}, "ground_state": {"method": "r²SCAN+U", "program": "dft", "energy_above_hull_meV_per_atom": 56, "magnetic_order": "ferromagnetic", "kind_of_order_is_decided_in_this_method": false}, "notes_on_the_results": {"notes": ["Electrons, whose edge lies at Γ: 22.0 mₑ in the ab plane and 220 along c, with a harmonic mean of 31.4. Their density-of-states mass, that of one band with both spins which would hold as many carriers as all their valleys do, is 10.3 mₑ. At the edge's own wavevector, the next band of its spin lies 0.03 eV higher. Among the states within 0.1 eV of the edge, that vertical distance falls to zero. The other spin's edge lies about 1.38 eV higher.", "Two bands of one spin meet at the valence top.", "The gap of these bands, 0.80 eV, is well under HSE06's, 2.66, but HSE06 can overstate the gaps of such compounds, so either may be the nearer.", "The remaining notes are on the crystal's structure and ground state.", "The magnetic order is undecided, since the lowest states are too close to rank with confidence.", "The gap depends on the order: in r²SCAN+U and on the same k-points, another state, with opposed spins and no net moment, has a gap that is 0.06 eV wider.", "The crystal has moments on Ru, which has no U, and in our tests on such compounds the gap in r²SCAN+U was typically a third of HSE06's.", "The ground state leaves out spin–orbit coupling, which is strong on Ru, and can change or remove the moments, and with them the order and any gap."], "on_the_method": {"known_error": "We have no test on magnets or on bands as narrow as its electrons' and holes', whose masses depend strongly on the functional and the U, and whose real carriers often hop as small polarons."}}, "run_times": {"this_property": ["r²SCAN+U single point with band energies, 5 runs (18 atoms, 196 k-points, spin-polarised): from 14 s (bands at 21 k-points) to 60 s (bands at 320 k-points) on 16 vCPUs (AMD EPYC), summing to 2.9 min.", "BoltzTraP2, band interpolation and Boltzmann transport (18 atoms, 10 bands, 165 irreducible k-points): 6 s on 4 vCPUs (AMD EPYC).", "Together these used 46 vCPU-minutes."]}}